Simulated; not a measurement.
{"formula": "Sn2P2Se6", "space_group": "P2_1/c", "property": "the gap in a hybrid made for molecules, with unscreened exchange at long range", "method": {"name": "a long-range corrected hybrid, starting from the crystal as relaxed in r²SCAN+rVV10", "program": "dft", "settings": {"hybrid": "CAM-B3LYP"}, "run_in": "CAM-B3LYP", "as_run": ["The DFT code calculated the crystal as relaxed in r²SCAN+rVV10, with no atom moved, in CAM-B3LYP, which has 19% exact exchange at short range and 65% at long range, with parameters fitted to molecules."], "in_general": "CAM-B3LYP (Yanai et al., 2004) and LC-ωPBE (Vydrov and Scuseria, 2006) lack a crystal's screening. Spin–orbit coupling and zero-point motion are left out. Allowing for those, in our tests CAM-B3LYP's gaps were 1 to 3 eV too wide in semiconductors and main-group oxides, and LC-ωPBE's 4 to 5, reaching 5 and 7 with partly filled d shells. CAM-B3LYP was within about 1 eV in alkali halides and alkaline-earth fluorides. The DFT code gives the levels and the moments. Our own scripts find the band edges, taking levels between the k-mesh's points from a like hybrid of shorter range."}, "notes": ["The DFT code calculated the crystal as relaxed in r²SCAN+rVV10, with no atom moved, in CAM-B3LYP, which has 19% exact exchange at short range and 65% at long range, with parameters fitted to molecules."], "structure": {"cell": {"a": 6.852, "b": 7.673, "c": 11.909, "beta": 124.36}, "sites": [["Sn", "4e", 0.2482, 0.128, 0.2891], ["P", "4e", 0.1224, 0.6062, 0.0673], ["Se", "4e", 0.1048, 0.1881, 0.9412], ["Se", "4e", 0.2912, 0.6985, 0.9646], ["Se", "4e", 0.3783, 0.0065, 0.7669]], "relaxed_in": "r²SCAN+rVV10", "starting_structure": "a measured one from the Crystallography Open Database"}, "values": {"band_gap_by_CAM-B3LYP_in_eV": 4.22}, "notes_on_the_results": {"notes": ["Band gap (CAM-B3LYP): 4.22 eV, indirect, from a point near k = (0, 0.3, 0) to a point near k = (0.42, 0.03, −0.76). The least direct gap is 4.42 eV, at a point near k = (0.43, 0.02, −0.7). r²SCAN+rVV10's own gap is 1.36 eV, and its least direct gap is 1.50 eV. Here k is in the reciprocal axes of the conventional cell."]}, "run_times": {"this_calculation": ["CAM-B3LYP single point (20 atoms, 36 k-points): 4.3 min on 32 vCPUs (Intel Xeon).", "The DFT code, double-range-separated hybrid single point with band energies (20 atoms, 36 k-points, bands at 12 k-points): 4.5 min on 32 vCPUs (AMD EPYC).", "Together these used 4.7 vCPU-hours."]}}